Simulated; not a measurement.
{"formula": "TaRh", "space_group": "P4/mmm", "property": "orbital make-up of the electronic states", "method": {"name": "r²SCAN, with Löwdin's projections of the states", "program": "our DFT code", "known_error": "In our tests on 61 crystals, our DFT code and VASP agreed within 0.05 eV on a centre and 1 point on a share nine times in ten, but another choice of orbitals often changes a share by 10 to 60% of itself, and typically moves a centre by 0.1 eV, or by 0.3 for an early metal's d and 0.7 for a metal's p."}, "notes": ["Our DFT code projects the states on free atoms' orbitals, made orthogonal by Löwdin's method, and our own script averages over energy, so counts and shares are approximate.", "A shell's centre is the mean energy of the middle 80% of its filled states, over all its element's atoms, and its marks are the means around their 10% and 90% points. Its count includes its share of the bonds, so a formally empty shell has one too.", "Energies are from the Fermi level, and states are counted down to −12 eV, or −17 for Ta 5d. A shell may have gaps between its marks, so its centre is a mean and needn't be a level. Weight in a distant band can pull a mark far out, and the centre too.", "Densities of states are of both spins, and are converged to about 5%, except beside narrow peaks and in dips. Those at the Fermi level are averaged over about 0.1 eV, so beside a steep edge they take in its tail.", "The rest of the states lies in shells that aren't named, such as most elements' outer s, or in no orbital, as between the atoms. Most metals' empty p shells aren't projected on, so their neighbours' counts and shares take in part of that weight.", "These states are calculated without spin–orbit coupling, which would split Ta 5d."], "caution": "The crystal's structure or ground state is in some doubt; see the notes after the results.", "values": {"filled_shells": {"Ta 5d": {"electrons_per_atom": 3.9, "centre_eV": -2.65, "lower_mark_eV": -5.1, "upper_mark_eV": -0.4}, "Rh 4d": {"electrons_per_atom": 8.2, "centre_eV": -3.16, "lower_mark_eV": -5.0, "upper_mark_eV": -1.2}}, "states_at_the_fermi_level_per_eV_per_atom": 0.71, "mean_states_per_eV_per_atom_in_ranges_from_the_fermi_level": {"−1.5 to 0 eV": 0.92, "−0.3 to 0 eV": 0.76, "0 to 0.3 eV": 0.7, "0 to 1.5 eV": 0.63}, "shares_at_the_fermi_level_percent": {"Ta 5d": 62, "Rh 4d": 26, "the rest": 12}, "states_at_the_fermi_level_per_eV_per_atom_of_its_element": {"Ta 5d": 0.87, "Rh 4d": 0.37}}, "structure": {"cell": {"a": 2.857, "c": 3.825}, "sites": [["Ta", "1a", 0, 0, 0], ["Rh", "1d", 0.5, 0.5, 0.5]], "relaxed_in": "r²SCAN", "starting_structure": "a calculated one, made by putting other elements into a structure from the Materials Project or the Crystallography Open Database and relaxing it with the learned potential PET-OMat"}, "ground_state": {"method": "r²SCAN", "program": "our DFT code", "energy_above_hull_meV_per_atom": 23, "magnetic_order": "none"}, "notes_on_the_results": {"notes": ["Within 1.5 eV of the Fermi level the density of states, per eV and atom and averaged over about 0.1 eV, is highest (1.04) at −0.95 eV. Within 1.5 eV of the Fermi level it is lowest (0.51) at +1.45 eV.", "The remaining notes are on the crystal's structure and ground state.", "Learned potentials relaxed some other structures of this formula and put them higher, and DFT didn't calculate them, so one may still be lower."]}, "run_times": {"this_property": ["Our DFT code, r²SCAN single point with density of states (2 atoms, 1,296 k-points, 8,993-point k-mesh for the density of states): 11 s on 4 vCPUs (AMD EPYC)."]}}